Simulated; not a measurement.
{"capacitor": "A film of wurtzite AlN (0001), 12 cation planes thick, at the polar bulk's lattice, between Mo(110) electrodes", "model": "It's a periodic stack at 0 K, which starts as one domain with abrupt, coherent interfaces, though the search may move their outermost anions. One slab of the electrode joins the film's top to the next image's bottom, which shorts the capacitor. The cell's area is 41.6 Å², each plane has 5 of the film's cations, and the electrodes are strained onto it. Unless a change is named, the film starts stoichiometric, in whole bilayers. Polarisation is counted from the flat, layered form's, so it points to the metal-polar face.", "method": "Plane-wave PAW DFT in VASP 6.6.1 at 520 eV, with 4 irreducible k-points, Gaussian smearing of 0.15 eV and no spin. For each face the learned potential PET-MAD proposed structures, from a basin-hopping search of the registry and the outermost atoms' places, at one orientation of the electrode. The whole stack's atoms and its third cell vector were then relaxed in r²SCAN+rVV10, with PET-MAD proposing the steps. Every other method is a single point on that structure. A barrier is the distance from the Fermi level to the film's band edge, extrapolated to its outermost cations along the straight line of the electrostatic potential at its middle's atoms, whose slope is the field. In a polar (001) fluorite that line is fitted with a tail from each face, which falls to 31% a plane, so its field is the one that the middle would have without the faces' distortions. r²SCAN+rVV10's edges are those of a crystal that repeats the film's middle, on a Γ-centred mesh and without spin–orbit coupling. Each other method's edges are those, moved by its difference from r²SCAN+rVV10 in the bulk. r²SCAN+rVV10, PBEsol, LDA and RPBE, whose gaps are too small, are each self-consistent in the whole stack, as is TASK, whose gap is wider. The values with HSE06's edges keep r²SCAN+rVV10's potential and Fermi level in the stack. The polarisation is the Berry phase of the crystal that repeats the middle, and the displacement field adds the electrons' response to the film's field, by PBEsol's optical permittivity. A layer's offset is null where it lacks a fifth or more of the bulk's anions. A contact is a pair within 1.2 times the sum of its covalent radii, and isn't a bond where anions lie between two metals.", "known_errors": "These ideal interfaces miss our marks against measured ones, which are rough, oxidised and full of defects. Our 52 barriers with HSE06's edges are a mean of 0.6 eV (28%) off, counting three that we couldn't calculate as wholly wrong, and their changes between electrodes 0.47 eV (94%), with 71% of signs right. In GaN the Fermi level always came out too near the valence band, by up to 1.2 eV. In our own tests, HSE06 in the whole stack differed from its edges alone by a mean of 0.15 eV, and by up to 0.7 (25%). An electrode twice as thick moved two stacks' barriers by up to 0.07 eV (3%), and Quantum ESPRESSO matched VASP's PBEsol barriers to a mean of 0.01 eV (under 1%). The barriers' changes on switching also miss our mark. Eight are a mean of 0.7 eV (130%) from measured ones, which is worse than guessing no change. SrRuO₃'s screening length on BaTiO₃ is 2.1 and 3.4 times two measured ones. An electrode twice as thick moved two stacks' changes by 0.05 eV (14 and 10%). Faces of nearly the same energy can have very different barriers, and the search can miss a lower one. Between HfO₂, Hf₀.₅Zr₀.₅O₂ and ZrO₂ on one electrode, beyond the usual shift between those films, 30% of the barriers differed by over 0.25 eV (14% of their mean), and the worst by 2.5 eV, which can reverse the change on switching. So such a difference may come from the face that was found, and not from the film or electrode.", "numerical_checks": "The relaxation took 8 DFT points, and left a largest force of 0.012 eV/Å. A single point with spin ended with no moment over 0.05 µB. A finer k-mesh moves PBEsol's barriers by up to 0.059 eV (1.4% of its gap), and the voltage across the film from 0.589 to 0.553 V (by 6%).", "the_film's_bulk": {"lattice": "stress-free", "atoms_in_its_cell": 4, "that_cell's_r²SCAN+rVV10_edges_A": [3.101, 3.101, 4.968], "angles_deg": [90.0, 90.0, 120.0], "gaps_eV": {"r²SCAN+rVV10": 4.93, "PBEsol": 4.22, "LDA": 4.32, "RPBE": 4.34, "TASK": 6.01, "HSE06": 5.67}, "the_polar_phase's_r²SCAN+rVV10_polarisation_across_the_film_uC_per_cm2": 135.2, "its_PBEsol_optical_permittivity": 4.7}, "the_electrodes": {"crystal": "bcc Mo", "face": "Mo(110)", "r²SCAN+rVV10_bulk_a_b_c_A": [3.14, 3.14, 3.14], "principal_strains_to_fit_the_film_percent": [0.8, -1.3], "atomic_planes": 5, "atoms_in_its_first_plane": {"Mo": 6}}, "on_switching": {"about": "The downward state is the upward one inverted. Each polarity has its own lowest interfaces, so these include any change in their bonding or registry, which a real electrode may not follow. The effective screening length is ε₀ times the barrier's change over the displacement field's, and is negative where that bonding outweighs the imperfect screening.", "either_electrode": {"electron_barrier_with_the_polarisation_pointing_away_less_towards_it_eV": {"r²SCAN+rVV10": -0.65, "PBEsol": -0.59, "LDA": -0.58, "RPBE": -0.61, "TASK": -0.69, "the_methods_agree_in_sign": "yes", "PBEsol_on_a_finer_k-mesh": -0.55}, "r²SCAN+rVV10_effective_screening_length_A": -0.021}}, "polarised_upwards": {"outcome": "It stays polar, with 101% of the bulk's polarisation across its middle.", "between_the_outermost_cation_planes_A": 27.39, "barriers_at_the_bottom_and_top_eV": {"HSE06's edges on r²SCAN+rVV10's line-up": {"for_electrons": [2.37, 3.02], "for_holes": [3.31, 2.66]}, "r²SCAN+rVV10": {"for_electrons": [2.28, 2.93], "for_holes": [2.66, 2.01]}, "PBEsol": {"for_electrons": [1.86, 2.45], "for_holes": [2.37, 1.78]}, "LDA": {"for_electrons": [1.95, 2.54], "for_holes": [2.38, 1.79]}, "RPBE": {"for_electrons": [1.93, 2.54], "for_holes": [2.42, 1.81]}, "TASK": {"for_electrons": [3.02, 3.72], "for_holes": [2.99, 2.3]}, "PBEsol_on_a_finer_k-mesh": {"for_electrons": [1.92, 2.47], "for_holes": [2.31, 1.76]}}, "upward_field_in_the_film_MV_per_cm": {"r²SCAN+rVV10": 2.4, "PBEsol": 2.2, "LDA": 2.1, "RPBE": 2.2, "TASK": 2.5}, "r²SCAN+rVV10_in_the_middle": {"upward_polarisation_of_its_structure_at_no_field_uC_per_cm2": 136.3, "upward_displacement_field_uC_per_cm2": 137.2, "strain_across_the_film_percent": 0.1}, "r²SCAN+rVV10_cation_planes_from_the_bottom": {"height_A": [0.0, 2.48, 4.97, 7.46, 9.94, 12.43, 14.92, 17.41, 19.89, 22.38, 24.86, 27.39], "cations'_offset_above_their_layer's_anions_A": [0.6, 0.59, 0.59, 0.59, 0.59, 0.6, 0.59, 0.59, 0.59, 0.59, 0.59, 0.63], "that_offset_in_the_bulk_A": [0.59, 0.59, 0.59, 0.59, 0.59, 0.59, 0.59, 0.59, 0.59, 0.59, 0.59, 0.59], "states_at_the_Fermi_level_per_eV_and_cation": [0.0087, 0.00066, 6.7e-05, 6.9e-06, 6.3e-07, 1.6e-07, 8.2e-07, 4.9e-06, 5.4e-05, 0.00049, 0.004, 0.024], "cations'_mean_Bader_charge_e": [2.38, 2.4, 2.4, 2.4, 2.4, 2.4, 2.4, 2.4, 2.4, 2.4, 2.39, 2.16]}, "r²SCAN+rVV10_interfaces": {"bottom": {"outermost_cations_to_the_electrode's_first_plane_A": 2.62, "that_plane's_buckling_A": 0.03, "outermost_non-metals'_heights_beyond_those_cations_A": {"N": [0.48, 0.49, 0.63, 0.67, 0.73]}, "contacts_from_the_film_to_the_electrode": [{"pair": "N–Mo", "per_nm2": 21.6, "shortest_and_mean_A": [2.16, 2.39]}, {"pair": "Al–Mo", "per_nm2": 21.6, "shortest_and_mean_A": [2.73, 2.97]}], "Bader_charge_of_the_electrode's_nearer_half_e_per_nm2": 4.23, "outermost_non-metals'_mean_Bader_charges_e": {"N": -2.17}, "search": "Of 192 structures relaxed on PET-MAD, no other was distinct and low enough to try in DFT."}, "top": {"outermost_cations_to_the_electrode's_first_plane_A": 2.59, "that_plane's_buckling_A": 0.14, "outermost_non-metals'_heights_beyond_those_cations_A": {"N": [-0.67, -0.63, -0.63, -0.62, -0.61]}, "contacts_from_the_film_to_the_electrode": [{"pair": "Al–Mo", "per_nm2": 21.6, "shortest_and_mean_A": [2.75, 2.95]}], "Bader_charge_of_the_electrode's_nearer_half_e_per_nm2": -4.02, "outermost_non-metals'_mean_Bader_charges_e": {"N": -2.39}, "search": "Of 192 structures relaxed on PET-MAD, no other was distinct and low enough to try in DFT."}}, "r²SCAN+rVV10_structure": {"formula": "N60Al60Mo30", "cell_A": [[0.0, 5.371, 0.0], [-7.752, 2.685, 0.0], [3.574, -2.217, 41.39]], "only_these_atoms_are_printed": "those from 0.7 Å inside the outermost cations' planes to 3.7 Å outside", "atoms_x_y_z_A": "Mo -2.38 2.39 -2.63; Mo -2.30 4.98 -2.63; Mo -4.88 6.68 -2.63; Mo -5.02 4.07 -2.62; Mo -7.50 6.02 -2.62; Mo -7.54 3.36 -2.60; N -1.40 0.86 -0.73; N -2.92 3.61 -0.67; N -6.08 3.60 -0.63; N -4.52 6.29 -0.49; N -7.59 6.25 -0.48; Al -4.50 2.72 -0.03; Al -1.38 2.68 -0.02; Al -2.97 5.39 0.00; Al -6.06 5.37 0.02; Al -7.60 2.66 0.03; N -2.96 5.37 26.72; N -4.48 2.71 26.76; N -7.59 2.68 26.76; N -6.07 5.39 26.77; N -1.39 2.67 26.78; Al -4.51 6.27 27.37; Al -1.41 0.85 27.38; Al -6.03 3.61 27.39; Al -2.92 3.59 27.40; Al -7.62 6.28 27.43; Mo -6.46 5.47 29.91; Mo -1.36 1.95 29.95; Mo -1.43 4.62 29.97; Mo -3.97 3.69 29.98; Mo -6.54 2.79 30.00; Mo -3.90 6.38 30.05"}}, "run_times": ["r²SCAN+rVV10 relaxation of the film's bulk crystal in VASP (4 atoms): 126 s on 32 vCPUs (AMD EPYC).", "r²SCAN+rVV10, PBEsol, LDA, RPBE, TASK band edges of the film's bulk crystal in VASP (4 atoms): 22 s on 32 vCPUs (AMD EPYC).", "HSE06 band edges of the film's bulk crystal in VASP (4 atoms): 49 s on 32 vCPUs (AMD EPYC).", "r²SCAN+rVV10 Berry phases and PBEsol optical permittivity of the film's bulk crystal in VASP (4 atoms): 206 s on 32 vCPUs (Intel Xeon).", "r²SCAN+rVV10 relaxation of an electrode's bulk crystal in VASP (2 atoms): 164 s on 16 vCPUs (AMD EPYC).", "search for an interface's structure with the learned potential PET-MAD, 2 runs (70 atoms): 196 to 304 s each on 32 vCPUs (AMD EPYC, Intel Xeon).", "first relaxation of a capacitor with the learned potential PET-MAD (150 atoms): 17 s on 8 vCPUs (Intel Xeon).", "r²SCAN+rVV10 relaxation of a capacitor in VASP, with steps from PET-MAD, 2 runs (150 atoms): 3,185 to 4,044 s each on 32 vCPUs (AMD EPYC).", "r²SCAN+rVV10 single point of a capacitor in VASP, with Bader charges by critic2 (150 atoms): 674 s on 32 vCPUs (Intel Xeon).", "PBEsol, LDA, RPBE single points of a capacitor in VASP (150 atoms): 359 s on 32 vCPUs (AMD EPYC).", "PBEsol single point of a capacitor in VASP (150 atoms): 447 s on 32 vCPUs (AMD EPYC).", "r²SCAN+rVV10 single point of a capacitor with spin in VASP (150 atoms): 1,544 s on 32 vCPUs (AMD EPYC).", "TASK single point of a capacitor in VASP (150 atoms): 645 s on 32 vCPUs (AMD EPYC).", "r²SCAN+rVV10 band edges and Berry phase of a crystal that repeats the film's middle in VASP (4 atoms): 62 s on 32 vCPUs (AMD EPYC)."]}